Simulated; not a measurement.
{"formula": "BaMg2Al2N4", "space_group": "Cm", "property": "second-order optical susceptibility", "method": {"name": "r²SCAN perturbation theory to third order, for the electrons at low frequency with the ions held", "program": "Our DFT code, with our own scripts for the figures over directions", "known_error": "In our tests on 17 crystals with gaps over 1.5 eV in r²SCAN, a main entry was typically 15% from the one measured with infrared light and at worst 3 times it, in NaNO₂, and small entries were far rougher."}, "notes": ["The response has local fields but no excitons, and keeps r²SCAN's own gap, which is about 2.7 eV on its k-mesh, though a mesh can miss the band edges.", "d is half of χ⁽²⁾, in Voigt's notation with x along a, y along b and z normal to both. Symmetry, and Kleinman's at low frequency, gives the entries that aren't listed, and all change sign in the inverted crystal.", "A powder's d is Kurtz and Perry's root mean square over orientations, which ignores phase matching. The largest d is a size, without its sign.", "A direction in square brackets is a lattice vector's.", "The remaining notes are on the crystal's structure and ground state.", "The gap in r²SCAN is typically 20 to 30% too narrow, by our tests."], "caution": "The crystal's structure or ground state is in some doubt; see the notes after the results.", "values": {"powder_d_pm_per_V": 5.86, "largest_d_with_pump_and_harmonic_polarised_alike_pm_per_V": 9.15, "light_polarised_for_that_d": "along [101]", "d_pm_per_V": {"d12": 7.5, "d11": -4.89, "d33": -4.59, "d13": -2.86, "d31": -2.6, "d32": -0.38}, "refractive_indices_for_light_polarised": {"along b": 2.235, "at θ = 10° from z and φ = 0° from x": 2.287, "at θ = 80° from z and φ = 180° from x": 2.303}, "miller_ratio_pm_per_V": 0.081}, "structure": {"cell": {"a": 11.581, "b": 3.387, "c": 8.254, "beta": 134.47}, "sites": [["Ba", "2a", 0, 0, 0], ["Mg", "2a", 0.1838, 0, 0.8214], ["Mg", "2a", 0.3785, 0, 0.5513], ["Al", "2a", 0.6459, 0, 0.4567], ["Al", "2a", 0.8155, 0, 0.1887], ["N", "2a", 0.2256, 0, 0.6176], ["N", "2a", 0.4151, 0, 0.2161], ["N", "2a", 0.6161, 0, 0.8714], ["N", "2a", 0.7601, 0, 0.357]], "relaxed_in": "r²SCAN", "starting_structure": "a calculated one, made by putting other elements into a structure from the Materials Project or the Crystallography Open Database and relaxing it with the learned potential PET-OMat"}, "ground_state": {"method": "r²SCAN", "program": "our DFT code", "energy_above_hull_meV_per_atom": 6, "magnetic_order": "none"}, "repeats": [{"of": "the static χ⁽²⁾", "report": ["Static χ⁽²⁾: ABINIT reaches it only in the LDA, so both programs were run in that, on the same structure. ABINIT, with norm-conserving potentials, gives a powder's d of 9.19 pm/V, and our DFT code 8.55. With their difference added, in proportion, to the tensor in r²SCAN, the powder's d is 6.29 pm/V, and the largest with pump and harmonic polarised alike 9.86.", "The repeat adds ABINIT's difference from our DFT code, which is known only in the LDA. So it tests neither our DFT code's nonlinear response in any other functional, nor our own scripts, which work out the figures for both codes."], "run_times": {"this_calculation": ["Our DFT code, LDA DFPT Raman tensors and χ⁽²⁾ with their ground state (9 atoms, 147 k-points, 324-point k-mesh for the density and further k-points of its own for the field's response): 34 s on 16 vCPUs (AMD EPYC)."]}}], "notes_on_the_results": {"notes": ["Miller's ratio is the powder's d over the cube of the mean linear susceptibility. The run bounds its own numerical error at 0.01 pm/V in an entry of d.", "The remaining notes are on the crystal's structure and ground state.", "The crystal lies 6 meV per atom above another structure of this formula, one from our own calculations in space group P4/m."]}, "run_times": {"this_property": ["Our DFT code, r²SCAN DFPT Raman tensors and χ⁽²⁾ with their ground state (9 atoms, 147 k-points, further k-points of its own for the field's response): 53 s on 16 vCPUs (Intel Xeon)."]}}